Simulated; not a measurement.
{"formula": "Pb3Zn3V2TeO14", "space_group": "P321", "property": "effective masses", "method": {"name": "r²SCAN without spin–orbit coupling or phonons, as the bare bands' conductivity masses, averaged over each edge's carriers at 300 K", "program": "The DFT code and BoltzTraP2 26.3.1"}, "notes": ["A carrier's mass is the harmonic mean over directions.", "The distance to the next band is the least at one k-point, among the states within 0.1 eV of the edge.", "Spin–orbit coupling on its heavy atoms can change the masses markedly.", "Coordinates of k are in the reciprocal axes of the conventional cell.", "The remaining notes are on the crystal's structure and ground state.", "In our tests on thirteen oxides of pentavalent V, the gap in r²SCAN was from 13% narrower than the measured one to 30% wider, and more often wider.", "With spin–orbit coupling a gap in r²SCAN is usually too narrow, so it needn't be nearer the real one than the gap without."], "caution": "Some of these results are doubtful; see the notes after them.", "values": {"electron_mass_mₑ": 0.68, "electron_masses_by_direction_mₑ": {"in the ab plane": 0.74, "along c": 0.58}, "electron_density_of_states_mass_mₑ": 0.62, "effective_density_of_conduction_states_at_300_K_per_cm3": 1.2e+19, "conduction_bottom_at": "A", "distance_to_the_next_conduction_band_eV": 0.11, "hole_mass_mₑ": 3.3, "hole_masses_by_direction_mₑ": {"in the ab plane": 4.2, "along c": 2.3}, "hole_density_of_states_mass_mₑ": 6.0, "effective_density_of_valence_states_at_300_K_per_cm3": 3.7e+20, "valence_top_at": "near k = (0, 0, 0.04)", "distance_to_the_next_valence_band_eV": 0.0}, "structure": {"cell": {"a": 8.637, "c": 5.189}, "sites": [["Pb", "3e", 0.393, 0, 0], ["Zn", "3f", 0.7572, 0, 0.5], ["V", "2d", "1/3", "2/3", 0.5492], ["Te", "1a", 0, 0, 0], ["O", "2d", "1/3", "2/3", 0.2263], ["O", "6g", 0.0873, 0.2101, 0.2131], ["O", "6g", 0.1917, 0.7355, 0.6714]], "relaxed_in": "r²SCAN", "starting_structure": "a measured one from the Crystallography Open Database"}, "ground_state": {"method": "r²SCAN", "program": "dft", "energy_above_hull_meV_per_atom": 0, "magnetic_order": "none"}, "notes_on_the_results": {"on_the_method": {"known_error": "We have no test on bands as narrow as its holes', whose masses depend strongly on the functional, and whose real carriers often hop as small polarons."}}, "run_times": {"this_property": ["r²SCAN single point with band energies, 5 runs (23 atoms, 36 k-points): from 15 s (bands at 31 k-points) to 96 s (bands at 320 k-points) on 16 vCPUs (AMD EPYC), summing to 4.0 min.", "BoltzTraP2, band interpolation and Boltzmann transport (23 atoms, 9 bands, 253 irreducible k-points): 6 s on 4 vCPUs (Intel Xeon).", "Together these used 65 vCPU-minutes."]}}